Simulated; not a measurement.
{"formula": "PdAlTe4", "space_group": "C2/m", "property": "relaxed structure and formation energy", "method": {"name": "r²SCAN+rVV10", "program": "dft", "known_error": "On layered crystals in our tests, it missed measured formation enthalpies by 0.08 eV per atom and volumes by 1.9% on average. Its competing phases and elements may have used any of our builds. Put on one zero, their energies agreed within 0.13 meV per atom in nine of ten, but about one magnetic run in fifty ended in another state."}, "notes": ["A learned potential took the relaxation's first steps, and DFT finished it. No distortion of lower symmetry was looked for, except any that an order of spins or orbitals brings, so the crystal may be unstable against one.", "The values with spin–orbit coupling rest on a further run, with no atom moved. All the others leave it out.", "The hull is built from a list of measured and predicted phases of these elements, in the same method. Most of those were relaxed by a learned potential and then loosely by DFT, which in a few left the potential's cell as it was.", "In our tests the cohesive energies of 22 transition metals missed by 0.4 eV per atom on average, and a compound carries its elements' errors in proportion.", "The states at the Fermi level are averaged over about 0.1 eV.", "A label such as Te1 counts that element's sites, in the structure's order.", "The formation energy is relative to fcc Pd (ferromagnetic in r²SCAN+rVV10, unlike the real metal; the moments lower that metal by about 10 meV per Pd atom), fcc Al and trigonal Te.", "Our list of phases has no other structure of this formula, so none was compared."], "structure": {"cell": {"a": 12.806, "b": 4.058, "c": 6.938, "beta": 120.79}, "sites": [["Pd", "2a", 0, 0, 0], ["Al", "2d", 0, 0.5, 0.5], ["Te", "4i", 0.1316, 0, 0.4505], ["Te", "4i", 0.3679, 0, 0.0366]], "relaxed_in": "r²SCAN+rVV10", "before_relaxation": {"source": "a calculated one from the Alexandria database", "space_group": "C2/m", "cell": {"a": 12.854, "b": 4.11, "c": 7.009, "beta": 121.12}, "sites": [["Pd", "2a", 0, 0, 0], ["Al", "2d", 0, 0.5, 0.5], ["Te", "4i", 0.1327, 0, 0.4522], ["Te", "4i", 0.3678, 0, 0.0369]]}}, "values": {"formation_energy_eV_per_atom": -0.337, "energy_above_hull_meV_per_atom": 59, "cohesive_energy_eV_per_atom": 3.37, "band_gap_eV": 0.0, "states_at_fermi_level_per_eV_per_atom": 0.42, "unenhanced_sommerfeld_coefficient_mJ_per_K2_per_mol_of_atoms": 1.0, "density_g_per_cm3": 6.9, "volume_Å3_per_atom": 25.81, "magnetic_order": "none", "formation_energy_with_spin_orbit_eV_per_atom": -0.338, "band_gap_with_spin_orbit_eV": 0.0, "states_at_fermi_level_with_spin_orbit_per_eV_per_atom": 0.4, "dimensions_of_bonding": 2, "is_polar": false, "nearest_neighbours_Å": {"Pd–Te": 2.69, "Al–Te": 2.76}, "neighbours": {"Pd": "6 Te (2 at 2.69 and 4 at 2.74 Å) [PdTe₆ octahedron, angles 84 to 96°]", "Al": "6 Te (2 at 2.76 and 4 at 2.77 Å) [AlTe₆ octahedron, angles 85 to 95°]", "Te1": "1 Pd at 2.69 Å and 2 Al at 2.77 Å", "Te2": "2 Pd at 2.74 Å and 1 Al at 2.76 Å"}, "lowest_mixture_of_other_formulas": [{"formula": "PdTe2", "space_group": "P-3m1", "share_of_atoms": 0.5, "formation_energy_eV_per_atom": -0.349, "structure_is_from": "the Materials Project"}, {"formula": "Al2Te5", "space_group": "C2/m", "share_of_atoms": 0.292, "formation_energy_eV_per_atom": -0.384, "structure_is_from": "the Materials Project"}, {"formula": "Al2Te3", "space_group": "P2_1/c", "share_of_atoms": 0.208, "formation_energy_eV_per_atom": -0.526, "structure_is_from": "the Materials Project"}], "energy_above_that_mixture_meV_per_atom": 59}, "notes_on_the_results": {"notes": ["Through its 6 Te, Pd shares edges with 2 Pd and 4 Al. Through its 6 Te, Al shares edges with 4 Pd and 2 Al.", "The strongest bonds, judged by their lengths, form layers, and the shortest contact between those is Te–Te at 3.41 Å.", "No lower state came from starting with parallel spins."]}, "run_times": {"relaxation_and_ground_state": ["The learned potential PET-MAD, first guess at the structure, which DFT may not use (6 atoms): 14 s on 4 vCPUs (AMD EPYC).", "r²SCAN+rVV10 single point, 2 runs (6 atoms): 9 s (60 k-points, spin-polarised) and 9 s (225 k-points, light settings) on 4 vCPUs (AMD EPYC).", "r²SCAN+rVV10 single point, 2 runs (6 atoms, 225 k-points, spin-polarised, light settings): 7 s each on 16 vCPUs (AMD EPYC).", "r²SCAN+rVV10 relaxation, 2 runs (6 atoms): 16 s (270 k-points, 9 steps) and 26 s (576 k-points, 6 steps) on 16 vCPUs (AMD EPYC).", "r²SCAN+rVV10 single point with band energies (6 atoms, 288 k-points, bands at 422 k-points): 11 s on 16 vCPUs (AMD EPYC).", "r²SCAN+rVV10 single point with density of states (6 atoms, 135 k-points, 1,080-point k-mesh for the density of states): 12 s on 16 vCPUs (AMD EPYC).", "r²SCAN+rVV10+SOC single point with density of states (6 atoms, 135 k-points, 1,080-point k-mesh for the density of states): 28 s on 16 vCPUs (AMD EPYC).", "Together these used 31 vCPU-minutes."]}}